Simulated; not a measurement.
{"formula": "Ba2AuGa3Al4", "space_group": "P-4m2", "property": "relaxed structure and formation energy", "method": {"name": "r²SCAN", "program": "dft", "known_error": "On alloys and other crystals with few anions or none in our tests, it missed measured formation enthalpies by 0.05 eV per atom and volumes by 1.5% on average. Its competing phases and elements may have used any of our builds. Put on one zero, their energies agreed within 0.13 meV per atom in nine of ten, but about one magnetic run in fifty ended in another state."}, "notes": ["A learned potential took the relaxation's first steps, and DFT finished it. No distortion of lower symmetry was looked for, except any that an order of spins or orbitals brings, so the crystal may be unstable against one.", "The values with spin–orbit coupling rest on a further run, with no atom moved. All the others leave it out.", "The hull is built from a list of measured and predicted phases of these elements, in the same method. Most of those were relaxed by a learned potential and then loosely by DFT, which in a few left the potential's cell as it was.", "In our tests the cohesive energies of 22 transition metals missed by 0.4 eV per atom on average, and a compound carries its elements' errors in proportion.", "The states at the Fermi level are averaged over about 0.1 eV.", "A label such as Ga1 counts that element's sites, in the structure's order.", "The formation energy is relative to bcc Ba, fcc Au, α-Ga and fcc Al.", "Our list of phases has no other structure of this formula, so none was compared."], "values": {"formation_energy_eV_per_atom": -0.47, "energy_above_hull_meV_per_atom": 31, "cohesive_energy_eV_per_atom": 3.51, "band_gap_eV": 0.0, "states_at_fermi_level_per_eV_per_atom": 0.39, "unenhanced_sommerfeld_coefficient_mJ_per_K2_per_mol_of_atoms": 0.91, "density_g_per_cm3": 5.78, "volume_Å3_per_atom": 22.67, "magnetic_order": "none", "formation_energy_with_spin_orbit_eV_per_atom": -0.476, "band_gap_with_spin_orbit_eV": 0.0, "states_at_fermi_level_with_spin_orbit_per_eV_per_atom": 0.38, "dimensions_of_bonding": 3, "is_polar": false, "nearest_neighbours_Å": {"Au–Al": 2.64, "Ga–Al": 2.64, "Ba–Ga": 3.46}, "neighbours": {"Ba": "6 Ga (4 at 3.46 and 2 at 3.57 Å), 8 Al (4 at 3.50 and 4 at 3.57 Å) and 2 Au at 3.57 Å", "Au": "4 Al at 2.64 Å, 4 Ga at 3.20 Å and 4 Ba at 3.57 Å", "Ga1": "4 Al at 2.64 Å, 4 Au at 3.20 Å and 4 Ba at 3.57 Å [distorted cuboctahedron]", "Ga2": "5 Al (4 at 2.70 and 1 at 2.71 Å) and 4 Ba at 3.46 Å", "Al1 and Al2": "4 Ga at 2.70 Å, 4 Al at 3.20 Å and 4 Ba at 3.57 Å [distorted cuboctahedron]", "Al3": "2 Au at 2.64 Å, 3 Ga (2 at 2.64 and 1 at 2.71 Å) and 4 Ba at 3.50 Å"}, "lowest_mixture_of_other_formulas": [{"formula": "BaGa2Al2", "space_group": "I4/mmm", "share_of_atoms": 0.75, "formation_energy_eV_per_atom": -0.438, "structure_is_from": "the Materials Project"}, {"formula": "BaAu2Al2", "space_group": "C2/c", "share_of_atoms": 0.25, "formation_energy_eV_per_atom": -0.689, "structure_is_by_analogy": true}], "energy_above_that_mixture_meV_per_atom": 31}, "structure": {"cell": {"a": 4.532, "c": 11.036}, "sites": [["Ba", "2g", 0, 0.5, 0.2497], ["Au", "1a", 0, 0, 0], ["Ga", "1b", 0.5, 0.5, 0], ["Ga", "2g", 0, 0.5, 0.6325], ["Al", "1c", 0.5, 0.5, 0.5], ["Al", "1d", 0, 0, 0.5], ["Al", "2g", 0, 0.5, 0.878]], "relaxed_in": "r²SCAN", "before_relaxation": {"source": "a calculated one from the Alexandria database", "space_group": "P-4m2", "cell": {"a": 4.532, "c": 11.203}, "sites": [["Ba", "2g", 0, 0.5, 0.2515], ["Au", "1a", 0, 0, 0], ["Ga", "1b", 0.5, 0.5, 0], ["Ga", "2g", 0, 0.5, 0.6332], ["Al", "1c", 0.5, 0.5, 0.5], ["Al", "1d", 0, 0, 0.5], ["Al", "2g", 0, 0.5, 0.8752]]}}, "notes_on_the_results": {"notes": ["No moments survive from a start with parallel spins."]}, "run_times": {"relaxation_and_ground_state": ["The learned potential PET-MAD, first guess at the structure, which DFT may not use (10 atoms): 13 s on 4 vCPUs (AMD EPYC).", "r²SCAN single point, 4 runs (10 atoms): from 11 s (144 k-points, light settings) to 17 s (384 k-points) on 4 vCPUs (AMD EPYC), summing to 59 s.", "r²SCAN relaxation (10 atoms, 192 k-points, 5 steps): 8 s on 16 vCPUs (AMD EPYC).", "r²SCAN single point with band energies (10 atoms, 196 k-points, bands at 121 k-points): 15 s on 16 vCPUs (AMD EPYC).", "r²SCAN single point with density of states (10 atoms, 147 k-points, 1,176-point k-mesh for the density of states): 7 s on 16 vCPUs (AMD EPYC).", "r²SCAN+SOC single point with density of states (10 atoms, 147 k-points, 1,176-point k-mesh for the density of states): 32 s on 16 vCPUs (AMD EPYC).", "Together these used 21 vCPU-minutes."]}}